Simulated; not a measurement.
{"material": "amorphous SiO₂/largely crystalline HfO₂ with an oxide layer of 75% Sc and 25% C", "family": "dipole layers between amorphous silica and largely crystalline hafnia", "design": {"dopant": "Sc", "codopant": "C", "share": 25}, "added_cations_1e14_per_cm2": {"C": 1.81, "Sc": 5.44}, "method": "Learned potentials made this structure. NEP89 quenched the two films, and PET-MAD relaxed them, and then, with every mass set to 25 u, melted the middle of the stack at 5000 K, held it at 3200 K for 4.5 ps, cooled it to 1400 K in 9 ps and then to 100 K, and relaxed it. r²SCAN at 500 eV (PAW, Γ point, dipole correction) then relaxed it for up to 12 steps, towards 0.12 eV/Å. Atoms tagged 0 stayed where the potentials put them, and those tagged 2 moved as one body. The undoped stacks' and crystalline oxides' values were calculated beforehand in the DFT code, with the same PAW files. A threshold shift is the vacuum step of a blank, which is the same stack with a layer of HfO₂, less this stack's. In trials with C alone, no chain of bonds joined the silica to the hafnia in 12 of 16 cells. The shift of such a cell is that of two separate faces with the oxide between them, and not of a bonded gate stack. About half of the carbon was free CO₂.", "check_against_measurements": "This method missed its check: for six elements, differences between mean shifts were 0.32 V off, where 0.25 was allowed and predicting no change gives 0.44. That supports a large change's direction, and not its size. The other quantities are unchecked. No measured shift was compared for C. Measured with Sc alone, in other stacks: −0.05 V for a whole film of its oxide, with fixed charge taken out (Adachi et al., ECS Transactions 11(4), 157, 2007).", "limits": "There is no silicon channel, gate metal or fixed charge, and the layer was put at the interface by hand. The potentials have no explicit long-range electrostatics. PET-MAD's energies favour large dipoles more than r²SCAN's do, so it probably exaggerates differences between layers. The slab's free faces can set its gap. The melt's height is fixed by an assumed volume for each oxide, which the added thickness mostly repeats.", "note": "This is one small glass. Its step scatters from glass to glass by 0.6 to 1.2 V, depending on the layer, so only the mean of many is a prediction. A state's shares are as the DFT code divides it among the atoms, and another division would give other shares.", "zero_of_the_shifts": "The blank only adds HfO₂ to HfO₂, which should shift nothing, yet its vacuum step lies 0.26 ± 0.05 V from that of the stack with no layer, for an unknown cause. So the zero of these shifts is unsure by about that much, and those from the blank were mostly more negative than the measured ones. This layer's mean shift is negative from the blank and positive from the stack with no layer, so the calculation doesn't show which way it moves a threshold.", "threshold_shift_of_all_cells_V": {"mean": -0.112, "standard_error": 0.085, "cells": 128, "mean_from_the_stack_with_no_layer": 0.152}, "r2SCAN": {"vacuum_step_hafnia_less_silica_eV": -1.444, "slab_gap_eV": 4.119, "highest_filled_state_shares": {"Si": 0.01, "O": 0.94, "Hf": 0.03, "C": 0.0, "Sc": 0.02}, "lowest_empty_state_shares": {"Si": 0.0, "O": 0.37, "Hf": 0.63, "C": 0.0, "Sc": 0.01}, "threshold_shift_V": -0.469, "largest_force_left_eV_per_angstrom": 0.074, "dopants": {"C": {"effective_coordination_number": 2.46, "oxygen_bond_angstrom": 1.22, "share_of_its_oxygens_on_Si": 0.2, "share_of_its_oxygens_on_Hf": 0.0}, "Sc": {"effective_coordination_number": 4.82, "oxygen_bond_angstrom": 2.071, "share_of_its_oxygens_on_Si": 0.5, "share_of_its_oxygens_on_Hf": 0.54}}, "Si_O_Si_bridges": 40, "oxygens_on_one_Si": 16, "O_O_bonds": 0}, "structure_from_the_learned_potentials": {"cell_angstrom": [10.5, 10.5, 29.0], "elements": "Si Si O O O O Si Si O Si Si Si O O Si O O O O O Si Si Si O Si Si O O Si Si O Si O O O O O Si Si O O O O O O O O O O O Si O Si O O O Si O O O Si O O O O O O O O Si Si O O O O O O O O Hf Hf O Hf Hf O O Hf O O Hf Hf O O O Hf O O O O O O O Hf O O Hf Hf Hf Hf O O Hf Hf O O O Hf Hf O O O O O O Hf O O Hf Hf O O O O Hf O O Hf O O O Hf O Hf O O O O O C O O O O O Sc Sc O C O Sc O Sc O Sc Sc", "tags": "010100010111011111010101011000001110111100011011101101011010000110011010122222112222222112211212121211111112222112212221112122121212211111221111111111111111111111111", "positions_angstrom": [[0.085, 1.847, 6.273], [1.014, 8.058, 9.271], [5.733, 1.923, 8.935], [1.645, 3.12, 11.368], [9.48, 2.924, 5.642], [9.494, 8.159, 6.213], [8.336, 3.964, 6.268], [2.154, 8.544, 12.161], [6.788, 7.422, 5.983], [3.056, 3.885, 11.203], [6.815, 2.242, 10.134], [1.218, 1.405, 15.934], [6.843, 3.628, 5.694], [1.91, 4.879, 13.957], [5.093, 7.74, 11.188], [2.713, 5.459, 11.429], [5.498, 6.159, 11.245], [0.597, 8.842, 15.788], [8.656, 5.58, 6.164], [8.74, 7.892, 13.221], [0.212, 9.227, 6.564], [0.086, 3.677, 11.432], [4.4, 2.756, 8.54], [9.812, 2.895, 12.57], [8.275, 7.118, 6.645], [8.791, 7.139, 9.703], [1.393, 8.649, 10.726], [4.267, 8.167, 5.201], [3.259, 9.254, 5.952], [3.869, 7.798, 8.32], [1.657, 8.867, 5.84], [5.261, 3.991, 5.955], [3.935, 8.982, 15.613], [8.056, 5.964, 10.496], [1.616, 9.735, 13.086], [4.216, 2.88, 5.33], [3.77, 8.282, 12.001], [7.244, 0.917, 12.93], [3.959, 2.408, 18.813], [3.703, 3.472, 9.801], [1.594, 2.156, 5.724], [10.28, 0.24, 6.077], [2.362, 7.375, 8.748], [4.806, 8.06, 9.621], [6.219, 0.246, 14.004], [8.092, 7.309, 8.265], [8.255, 1.777, 9.532], [4.094, 3.583, 12.453], [6.637, 3.815, 10.494], [3.715, 9.208, 7.522], [6.847, 5.211, 11.291], [8.651, 8.498, 10.584], [5.203, 6.975, 5.881], [7.28, 5.015, 12.814], [8.313, 3.641, 7.849], [8.372, 10.267, 12.527], [7.989, 8.729, 12.043], [0.012, 2.103, 7.874], [10.373, 6.922, 9.43], [4.516, 6.73, 7.32], [3.172, 1.799, 6.001], [5.078, 5.465, 5.255], [3.427, 1.845, 7.612], [0.34, 0.783, 10.513], [10.002, 3.635, 9.919], [3.462, 0.288, 5.444], [4.916, 3.97, 7.567], [6.376, 8.529, 11.853], [6.598, 1.458, 11.555], [9.313, 2.744, 8.743], [1.596, 5.691, 12.628], [0.502, 9.185, 8.182], [8.293, 0.533, 17.986], [4.231, 4.211, 21.986], [1.755, 2.456, 23.743], [4.564, 5.961, 23.797], [9.814, 2.453, 23.798], [1.755, 5.958, 23.744], [9.488, 4.989, 15.225], [9.893, 5.629, 17.064], [3.121, 9.458, 22.27], [7.004, 9.459, 23.742], [5.709, 7.707, 23.372], [0.457, 4.203, 23.373], [4.231, 0.709, 21.986], [1.704, 7.708, 21.785], [0.456, 7.704, 23.372], [9.146, 7.609, 17.646], [5.555, 2.541, 19.119], [0.46, 0.704, 23.373], [8.372, 9.456, 22.27], [8.749, 2.368, 16.343], [5.716, 5.313, 18.49], [9.484, 0.705, 21.985], [1.754, 4.142, 19.569], [6.954, 7.704, 21.785], [3.033, 2.56, 20.199], [1.755, 9.456, 23.743], [3.303, 0.941, 18.399], [7.005, 5.959, 23.745], [8.346, 4.296, 18.096], [5.538, 0.563, 16.509], [6.961, 4.295, 19.533], [3.818, 6.099, 16.001], [8.128, 2.445, 19.965], [1.953, 7.704, 19.609], [9.435, 2.535, 18.271], [3.12, 5.96, 22.271], [5.706, 0.707, 23.373], [4.563, 9.457, 23.797], [7.002, 2.456, 23.742], [4.486, 9.636, 17.625], [9.856, 9.544, 17.169], [9.814, 5.954, 23.795], [1.704, 4.207, 21.787], [0.498, 2.229, 19.689], [8.37, 2.454, 22.271], [8.371, 5.955, 22.27], [4.561, 2.46, 23.799], [0.377, 9.319, 19.115], [5.462, 10.175, 19.292], [2.631, 0.655, 10.191], [9.481, 4.203, 21.986], [0.523, 0.874, 17.411], [3.121, 2.459, 22.27], [6.954, 0.706, 21.786], [0.293, 4.176, 18.186], [5.706, 4.208, 23.374], [7.432, 0.882, 15.817], [6.951, 4.208, 21.787], [0.271, 6.595, 19.496], [1.704, 0.709, 21.786], [9.482, 7.706, 21.983], [9.086, 7.622, 19.665], [8.105, 5.982, 20.154], [2.78, 5.88, 20.059], [7.073, 0.545, 19.658], [1.046, 3.015, 15.83], [4.232, 7.709, 21.984], [9.814, 9.454, 23.797], [1.586, 0.529, 19.527], [1.232, 6.062, 16.566], [5.58, 6.427, 16.875], [8.267, 9.438, 20.163], [1.576, 7.262, 13.02], [3.141, 3.621, 18.036], [2.681, 0.852, 15.808], [2.846, 8.256, 17.885], [1.486, 0.733, 10.358], [3.798, 1.53, 13.205], [7.071, 6.264, 15.68], [8.64, 9.844, 15.59], [0.181, 5.246, 11.953], [2.774, 9.479, 20.22], [8.182, 6.103, 14.121], [4.267, 0.248, 14.785], [4.027, 3.207, 14.659], [3.947, 2.744, 13.48], [0.159, 0.968, 14.756], [2.434, 7.684, 15.986], [5.795, 8.192, 17.6], [2.572, 4.462, 15.731], [7.923, 1.916, 14.032], [10.325, 9.636, 14.024], [9.728, 2.953, 14.537]]}, "structure_after_r2SCAN": {"cell_angstrom": [10.5, 10.5, 29.0], "elements": "Si Si O O O O Si Si O Si Si Si O O Si O O O O O Si Si Si O Si Si O O Si Si O Si O O O O O Si Si O O O O O O O O O O O Si O Si O O O Si O O O Si O O O O O O O O Si Si O O O O O O O O Hf Hf O Hf Hf O O Hf O O Hf Hf O O O Hf O O O O O O O Hf O O Hf Hf Hf Hf O O Hf Hf O O O Hf Hf O O O O O O Hf O O Hf Hf O O O O Hf O O Hf O O O Hf O Hf O O O O O C O O O O O Sc Sc O C O Sc O Sc O Sc Sc", "tags": "010100010111011111010101011000001110111100011011101101011010000110011010122222112222222112211212121211111112222112212221112122121212211111221111111111111111111111111", "positions_angstrom": [[0.085, 1.847, 6.273], [1.001, 8.035, 9.255], [5.733, 1.923, 8.935], [1.587, 3.101, 11.359], [9.48, 2.924, 5.642], [9.494, 8.159, 6.213], [8.336, 3.964, 6.268], [2.16, 8.452, 12.154], [6.788, 7.422, 5.983], [3.01, 3.846, 11.192], [6.825, 2.199, 10.095], [1.005, 1.163, 15.741], [6.843, 3.628, 5.694], [1.772, 4.767, 13.919], [5.074, 7.639, 11.148], [2.662, 5.422, 11.424], [5.452, 6.057, 11.154], [0.329, 8.581, 15.574], [8.656, 5.58, 6.164], [8.77, 7.822, 13.111], [0.212, 9.227, 6.564], [0.027, 3.655, 11.407], [4.4, 2.756, 8.54], [9.692, 2.845, 12.473], [8.275, 7.118, 6.645], [8.803, 7.098, 9.677], [1.353, 8.569, 10.746], [4.267, 8.167, 5.201], [3.259, 9.254, 5.952], [3.869, 7.798, 8.32], [1.657, 8.867, 5.84], [5.261, 3.991, 5.955], [3.695, 8.696, 15.371], [8.041, 5.949, 10.481], [1.681, 9.652, 13.088], [4.216, 2.88, 5.33], [3.764, 8.169, 11.985], [7.079, 0.781, 12.81], [3.671, 2.098, 18.564], [3.678, 3.453, 9.798], [1.594, 2.156, 5.724], [10.28, 0.24, 6.077], [2.362, 7.375, 8.748], [4.809, 8.051, 9.609], [6.026, 0.051, 13.812], [8.092, 7.309, 8.265], [8.279, 1.75, 9.524], [4.023, 3.531, 12.458], [6.668, 3.764, 10.45], [3.715, 9.208, 7.522], [6.83, 5.158, 11.231], [8.67, 8.475, 10.524], [5.203, 6.975, 5.881], [7.232, 4.946, 12.752], [8.313, 3.641, 7.849], [8.274, 10.192, 12.437], [7.966, 8.649, 11.962], [0.012, 2.103, 7.874], [10.381, 6.874, 9.389], [4.516, 6.73, 7.32], [3.172, 1.799, 6.001], [5.078, 5.465, 5.255], [3.427, 1.845, 7.612], [0.347, 0.73, 10.545], [9.995, 3.664, 9.882], [3.462, 0.288, 5.444], [4.916, 3.97, 7.567], [6.372, 8.384, 11.812], [6.489, 1.348, 11.436], [9.313, 2.744, 8.743], [1.53, 5.617, 12.612], [0.502, 9.185, 8.182], [7.984, 0.254, 17.752], [3.861, 3.915, 21.727], [1.384, 2.159, 23.484], [4.193, 5.664, 23.538], [9.443, 2.157, 23.539], [1.384, 5.662, 23.485], [9.323, 4.793, 15.135], [9.689, 5.411, 16.985], [2.75, 9.161, 22.011], [6.633, 9.163, 23.483], [5.338, 7.41, 23.113], [0.087, 3.906, 23.114], [3.861, 0.412, 21.727], [1.333, 7.412, 21.526], [0.086, 7.408, 23.113], [8.819, 7.378, 17.415], [5.267, 2.215, 18.868], [0.089, 0.407, 23.114], [8.001, 9.16, 22.011], [8.525, 2.12, 16.184], [5.448, 4.981, 18.165], [9.113, 0.409, 21.726], [1.478, 3.839, 19.337], [6.583, 7.408, 21.526], [2.749, 2.266, 19.948], [1.384, 9.16, 23.484], [3.0, 0.645, 18.164], [6.635, 5.663, 23.486], [8.101, 4.036, 17.909], [5.262, 0.273, 16.284], [6.664, 4.019, 19.277], [3.591, 5.872, 15.799], [7.807, 2.164, 19.744], [1.607, 7.414, 19.302], [9.152, 2.264, 18.096], [2.75, 5.664, 22.012], [5.336, 0.41, 23.114], [4.192, 9.16, 23.538], [6.631, 2.16, 23.483], [4.184, 9.361, 17.384], [9.56, 9.278, 16.936], [9.444, 5.658, 23.536], [1.333, 3.911, 21.528], [0.213, 1.923, 19.48], [8.0, 2.158, 22.012], [8.001, 5.658, 22.011], [4.19, 2.164, 23.539], [0.032, 9.03, 18.897], [5.116, 9.887, 19.088], [2.639, 0.602, 10.201], [9.111, 3.906, 21.727], [0.28, 0.58, 17.186], [2.75, 2.163, 22.011], [6.583, 0.41, 21.527], [0.036, 3.858, 17.984], [5.335, 3.912, 23.115], [7.172, 0.66, 15.642], [6.581, 3.912, 21.528], [-0.106, 6.307, 19.198], [1.333, 0.413, 21.526], [9.112, 7.409, 21.724], [8.714, 7.368, 19.43], [7.744, 5.716, 19.903], [2.434, 5.601, 19.8], [6.717, 0.28, 19.402], [0.85, 2.773, 15.666], [3.862, 7.412, 21.725], [9.443, 9.158, 23.538], [1.273, 0.22, 19.273], [1.042, 5.825, 16.526], [5.366, 6.189, 16.613], [7.905, 9.167, 19.913], [1.566, 7.186, 13.051], [2.879, 3.33, 17.795], [2.461, 0.593, 15.599], [2.511, 8.042, 17.622], [1.494, 0.681, 10.38], [3.666, 1.442, 13.068], [6.913, 6.172, 15.47], [8.412, 9.664, 15.348], [0.11, 5.226, 11.924], [2.431, 9.166, 19.967], [8.148, 6.024, 14.027], [4.007, -0.032, 14.528], [3.879, 3.024, 14.63], [3.834, 2.63, 13.426], [-0.061, 0.778, 14.555], [2.184, 7.404, 15.692], [5.485, 7.905, 17.446], [2.393, 4.21, 15.683], [7.686, 1.798, 13.917], [10.215, 9.453, 13.839], [9.513, 2.781, 14.431]]}, "run_times": ["melt and quench of 2 cells with the learned potential PET-MAD, 64 runs (165 atoms): 2,082 to 5,912 s each on 4 vCPUs (AMD EPYC, Intel Xeon).", "r²SCAN relaxation, 128 runs (165 atoms): 123 to 1,053 s each on 16 vCPUs (AMD EPYC, Intel Xeon).", "HSE06 single point, 4 runs (165 atoms): 531 to 640 s each on 16 vCPUs (AMD EPYC, Intel Xeon)."]}